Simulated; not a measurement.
{"formula": "GaSiAsTe", "space_group": "P3m1", "property": "refractive index and optical absorption", "method": {"name": "r²SCAN+rVV10 by independent particles, moved to HSE06's gap, without excitons, local fields, phonons or spin–orbit coupling", "program": "dft", "known_error": "In our tests on 54 crystals with direct gaps over 1.2 eV, it missed the refractive index measured below the gap by 3% on average, while Abbe numbers were about a quarter too high, and absorption near the edge was often only half the measured."}, "notes": ["Local fields would lower the index and the absorption most for light polarised perpendicular to its layers. In our tests on four layered semiconductors, that index less the one within the layers was 0.2 to 0.6 too high, so a large birefringence may be half the real one, and a small one many times too small or of the wrong sign. If p, d or f levels of Te form a band edge, spin–orbit coupling mixes them, which can brighten a weak or forbidden transition, though not one that parity forbids, and can shrink the spread between polarisations."], "caution": "Some of these results are doubtful; see the notes after them.", "values": {"refractive_index_at_long_wavelengths": 3.13, "electronic_permittivity": 9.81, "refractive_index_at_589_nm": 3.67, "refractive_index_at_589_nm_by_polarisation": {"across c": 3.69, "along c": 3.61}, "birefringence_at_long_wavelengths": 0.188, "birefringence_at_589_nm": 0.082, "abbe_number": null, "onset_of_direct_absorption_at_1_per_μm_eV": 1.78, "onset_above_band_gap_eV": 0.94, "onset_of_direct_absorption_at_10_per_μm_eV": 2.38, "direct_absorption_at_589_nm_per_μm": 2.7, "efficiency_of_an_ideal_solar_cell_0.5_μm_thick_by_direct_absorption_percent": 15.3}, "structure": {"cell": {"a": 3.864, "c": 8.142}, "sites": [["Ga", "1a", 0, 0, 0], ["Si", "1a", 0, 0, 0.2915], ["As", "1b", "1/3", "2/3", 0.417], ["Te", "1c", "2/3", "1/3", 0.8356]], "relaxed_in": "r²SCAN+rVV10", "starting_structure": "a calculated one from the Alexandria database"}, "ground_state": {"method": "r²SCAN+rVV10", "program": "dft", "energy_above_hull_meV_per_atom": 93, "magnetic_order": "none"}, "notes_on_the_results": {"notes": ["Every transition is moved up by 0.35 eV, which makes the least direct gap 0.83 eV, as in HSE06. That is also its band gap.", "The transition across r²SCAN+rVV10's least direct gap, at A, is weak: its Kane energy 2|p|²/m is 0.83 eV, as a mean over polarisations (0.00 across c and 2.5 along c). The first transition at that point whose mean Kane energy is 1 eV or more lies 0.85 eV higher.", "Direct absorption that is under 1 per μm, but can still matter in a thick piece, begins at the least direct gap of 0.83 eV.", "Some polarisation reaches 1 per μm at 0.94 eV, and at 1.85 eV all of them do, a spread of 0.91 eV. By axis, it is first reached at 1.85 eV across c and 0.94 eV along c.", "Up to 8 eV, the mean ε₂, smoothed by 0.1 eV, has a peak of 27 at 4.6 eV.", "Light of 589 nm lies above the direct gap, so the index there is the real part of a complex one, which we haven't tested and which can change fast with the wavelength. The mean index rises by 0.1822 from 656 to 486 nm, for an Abbe number of 14.7, which doesn't count, since the crystal absorbs at or near those wavelengths.", "Sunlight (AM1.5G) offers 52.7 mA/cm² above the band gap of 0.83 eV, of which a film 500 nm thick on a mirror, with no reflection at its front, absorbs 30.9. With only the radiative loss of a perfect absorber with that gap, a film's efficiency would be 15.3%.", "Spin–orbit coupling, which is left out, narrows the least direct gap by 0.06 eV, and may move the onsets by as much.", "The onsets share the error of HSE06's gap. In our tests on 27 semiconductors to which it gave under 1 eV, HSE06 missed the measured gap by 0.2 eV on average.", "The remaining notes are on the crystal's structure and ground state.", "In r²SCAN+rVV10, a gap as narrow as this crystal's is often half the real one, or less."]}, "run_times": {"this_property": ["HSE06 single point with band energies (4 atoms, 196 k-points, bands at 2 k-points): 29 s on 16 vCPUs (Intel Xeon).", "r²SCAN+rVV10 single point with independent-particle optics (4 atoms, 405 k-points, 44 bands, k·p interpolation between the k-points): 57 s on 4 vCPUs (Intel Xeon).", "r²SCAN+rVV10 single point with independent-particle optics (4 atoms, 405 k-points, 1 k-point for the optics, 6 empty bands): 25 s on 4 vCPUs (Intel Xeon).", "Together these used 13 vCPU-minutes."]}}